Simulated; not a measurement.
{"formula": "Nb3Au", "space_group": "Pm-3n", "property": "relaxed structure and ground state", "method": {"name": "BEEF-vdW", "program": "VASP 6.6.1", "in_general": "The crystal is relaxed with density functional theory in VASP, a plane-wave PAW code, using BEEF-vdW, a nonlocal van der Waals functional that was trained on molecules, solids and surfaces, with spin. DFT starts from a learned potential's guess (PET-MAD or PET-OMat) where that lies near the starting structure, and from the starting structure too where the guess goes far. A few collinear magnetic orders are tried wherever a moment survives, and the relaxation keeps the starting symmetry unless such an order lowers it. All this is at 0 K, for perfectly ordered crystals, without zero-point energy, spin–orbit coupling or a Hubbard U. VASP gives the energies, forces and stresses, and our own optimiser moves the atoms and the cell, with the stress corrected for the finite cutoff."}, "values": {"volume_Å3_per_atom": 18.1, "density_g_per_cm3": 10.91, "formation_energy_eV_per_atom": -0.047, "band_gap_eV": 0.0, "magnetic_order": "none"}, "structure": {"cell": {"a": 5.251}, "sites": [["Nb", "6c", 0.25, 0, 0.5], ["Au", "2a", 0, 0, 0]], "relaxed_in": "BEEF-vdW", "starting_structure": "a measured one from the Crystallography Open Database", "before_relaxation": {"space_group": "Pm-3n", "cell": {"a": 5.208}, "sites": [["Nb", "6c", 0.25, 0, 0.5], ["Au", "2a", 0, 0, 0]]}}, "measured": ["Measured at an unlisted temperature: a = 5.208 Å (Flükiger et al., Physics Letters A, 1969; COD 1510254). The relaxed volume is 2.5% larger."], "notes_on_the_results": {"notes": ["Relaxed Nb₃Au: space group Pm-3n, 8 atoms in the primitive cell, 18.10 Å³ per atom, 10.91 g/cm³", "Neighbours: Nb has 10 Nb (2 at 2.63 and 8 at 3.22 Å) and 4 Au at 2.94 Å. Au has 12 Nb at 2.94 Å [icosahedron].", "Formation energy: −0.047 eV per atom, from bcc Nb (space group Im-3m) and fcc Au (space group Fm-3m).", "Magnetism: no moments. No lower state came from starting with parallel or opposed spins.", "Band gap (BEEF-vdW): none, so it is a metal. The density of states at the Fermi level, averaged over about 0.1 eV, is 1.81 per eV per atom."]}, "run_times": {"this_calculation": ["VASP, BEEF-vdW single point, 6 runs (8 atoms): from 32 s (256 k-points, light settings) to 2.7 min (256 k-points, spin-polarised, light settings) on 16 vCPUs, summing to 9.8 min.", "VASP, BEEF-vdW single point, 3 runs (16 atoms, 128 k-points, spin-polarised, light settings): 2.8 to 5.9 min each on 32 vCPUs (AMD EPYC), summing to 13 min.", "The learned potential PET-OMat, finite-difference Hessian to precondition DFT's relaxation (8 atoms): 13 s on 4 vCPUs (AMD EPYC).", "VASP, BEEF-vdW relaxation (8 atoms, 128 k-points, 4 steps): 1.8 min on 16 vCPUs (Intel Xeon).", "VASP, BEEF-vdW single point with band energies (8 atoms, 500 k-points, bands at 48 k-points): 2.0 min on 16 vCPUs (Intel Xeon).", "Together these used 10 vCPU-hours."]}}